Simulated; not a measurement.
{"formula": "NaPbMnBr5", "space_group": "C2/c", "property": "relaxed structure and formation energy", "method": {"name": "r²SCAN+U+rVV10 (U = 1.7 eV on Mn)", "program": "dft", "known_error": "On oxides and halides with a U in our tests, it missed measured formation enthalpies by 0.03 eV per atom and volumes by 2% on average. Its competing phases and elements may have used any of our builds. Put on one zero, their energies agreed within 0.13 meV per atom in nine of ten, but about one magnetic run in fifty ended in another state."}, "notes": ["A learned potential took the relaxation's first steps, and DFT finished it. No distortion of lower symmetry was looked for, except any that an order of spins or orbitals brings, so the crystal may be unstable against one.", "The values with spin–orbit coupling rest on a further run, with no atom moved and the spins started along c. All the others leave it out. In our tests on four compounds of Pb, formation energies lay 0.12 eV per atom below measured enthalpies on average without the coupling, and 0.03 below with it.", "The hull is built from a list of measured and predicted phases of these elements, in the same method. Most of those were relaxed by a learned potential and then loosely by DFT, which in a few left the potential's cell as it was.", "The energies of the metals with a U, and of O₂, F₂ and Cl₂, each have a shift that is fitted to measured formation enthalpies.", "A label such as Br1 counts that element's sites, in the structure's order.", "The formation energy is relative to bcc Na, fcc Pb, Mn's fitted energy and solid Br₂.", "Our list of phases has no other structure of this formula, so none was compared.", "In our tests on five chlorides and bromides, the gap in r²SCAN with a U was up to 1.5 eV too narrow.", "With spin–orbit coupling a gap in r²SCAN+U+rVV10 is usually too narrow, so it needn't be nearer the real one than the gap without.", "r²SCAN+U+rVV10 can choose the wrong magnetic order, or give one to a crystal that really has none."], "values": {"formation_energy_eV_per_atom": -1.225, "energy_above_hull_meV_per_atom": 93, "band_gap_eV": 3.62, "gap_is_direct": false, "least_direct_gap_eV": 3.64, "density_g_per_cm3": 4.2, "volume_Å3_per_atom": 33.85, "magnetic_order": "antiferromagnetic", "kind_of_order_is_decided_in_this_method": true, "net_moment_μB_per_formula_unit": 0.0, "formation_energy_with_spin_orbit_eV_per_atom": -1.188, "band_gap_with_spin_orbit_eV": 2.91, "dimensions_of_bonding": 3, "is_polar": false, "nearest_neighbours_Å": {"Mn–Br": 2.5, "Na–Br": 2.92, "Pb–Br": 2.95}, "neighbours": {"Na": "5 Br (1 at 2.92, 2 at 3.07 and 2 at 3.08 Å)", "Pb": "6 Br (2 at 2.95, 2 at 3.02 and 2 at 3.06 Å) [PbBr₆ octahedron, angles 80 to 100°]", "Mn": "4 Br (2 at 2.50 and 2 at 2.52 Å) [MnBr₄ tetrahedron, angles 103 to 114°]", "Br1": "1 Na at 2.92 Å and 2 Pb at 2.95 Å", "Br2": "1 Mn at 2.50 Å, 1 Pb at 3.02 Å and 1 Na at 3.07 Å", "Br3": "1 Mn at 2.52 Å, 1 Pb at 3.06 Å and 1 Na at 3.08 Å"}, "shortest_distances_of_other_pairs_Å": {"Na–Mn": 3.92}, "lowest_mixture_of_other_formulas": [{"formula": "MnBr2", "space_group": "P-3m1", "share_of_atoms": 0.375, "formation_energy_eV_per_atom": -1.259, "structure_is_from": "the Materials Project"}, {"formula": "PbBr2", "space_group": "Pnma", "share_of_atoms": 0.375, "formation_energy_eV_per_atom": -1.055, "structure_is_from": "the Materials Project"}, {"formula": "NaBr", "space_group": "Fm-3m", "share_of_atoms": 0.25, "formation_energy_eV_per_atom": -1.8, "structure_is_from": "the Materials Project"}], "energy_above_that_mixture_meV_per_atom": 93}, "structure": {"cell": {"a": 9.419, "b": 12.202, "c": 10.341, "beta": 114.31}, "sites": [["Na", "4e", 0, 0.3565, 0.25], ["Pb", "4a", 0, 0, 0], ["Mn", "4e", 0, 0.678, 0.25], ["Br", "4e", 0, 0.1171, 0.25], ["Br", "8f", 0.1562, 0.2047, 0.6581], ["Br", "8f", 0.1617, 0.4504, 0.9468]], "relaxed_in": "r²SCAN+U+rVV10 (U = 1.7 eV on Mn)", "before_relaxation": {"source": "a calculated one from the Alexandria database", "space_group": "C2/c", "cell": {"a": 9.633, "b": 12.268, "c": 10.763, "beta": 114.55}, "sites": [["Na", "4e", 0, 0.3508, 0.25], ["Pb", "4a", 0, 0, 0], ["Mn", "4e", 0, 0.6758, 0.25], ["Br", "4e", 0, 0.1113, 0.25], ["Br", "8f", 0.1454, 0.2089, 0.6541], ["Br", "8f", 0.1609, 0.4539, 0.9346]]}}, "notes_on_the_results": {"notes": ["Through its 5 Br, Na shares edges with 2 Pb and 1 Mn, and corners with 2 Pb and 2 Mn. Through its 6 Br, Pb shares edges with 2 Na, and corners with 2 Na, 2 Pb (Pb–Br–Pb 122°) and 4 Mn. Through its 4 Br, Mn shares an edge with 1 Na, and corners with 2 Na and 4 Pb.", "Occupations of the d shells' natural orbitals, out of 1 for each spin, with U = 1.7 eV on Mn: Mn, majority 1.00 × 3, 0.99 × 2 and minority 0.08, 0.07 × 2, 0.04, 0.03.", "The band gap is indirect, from the zone-boundary point k = (0, 1, 0) to a point near k = (0.62, 0.15, 0.03). At their nearest, the two edges' k-points lie 0.28 Å⁻¹ apart. The least direct gap lies at the zone-boundary point k = (0, 1, 0). Here k is in the reciprocal axes of the conventional cell."]}, "run_times": {"relaxation_and_ground_state": ["The learned potential PET-OMat, first guess at the structure, which DFT may not use (16 atoms): 10 s on 4 vCPUs (AMD EPYC).", "r²SCAN+U+rVV10 single point, 10 runs (spin-polarised): from 11 s (32 atoms, 8 k-points, light settings) to 41 s (16 atoms, 84 k-points) on 16 vCPUs, summing to 2.8 min.", "r²SCAN+U+rVV10 single point, 5 runs (16 atoms, spin-polarised, light settings): from 11 s (16 k-points) to 22 s (18 k-points) on 4 vCPUs, summing to 80 s.", "r²SCAN+U+rVV10 relaxation (16 atoms, 3×3×3 k-mesh, spin-polarised, 6 steps): 19 s on 16 vCPUs (Intel Xeon).", "r²SCAN+U+rVV10 single point with band energies, 4 runs (16 atoms, spin-polarised): from 14 s (16 k-points, bands at 11 k-points) to 65 s (84 k-points, bands at 53 k-points) on 16 vCPUs (Intel Xeon), summing to 2.8 min.", "r²SCAN+U+rVV10+SOC single point with band energies, 2 runs (16 atoms, 16 k-points): 40 s (bands at 11 k-points) and 56 s (with a search for the band edges over many further k-points) on 16 vCPUs (Intel Xeon).", "Together these used 2.1 vCPU-hours."]}}